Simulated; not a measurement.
{"step": "I2* → 2 I*", "face": "Ni₂Al₃(10-11)", "about": "Part of a network of reactions for the thermal atomic layer deposition of Ni2Al3 on itself. The slab was cut from the crystal at rev-vdW-DF2's lattice (a = 4.023, c = 4.895 Å), and is 8.5 Å thick, with its lowest 56% of atoms held and Al outermost. In rev-vdW-DF2 it had the lowest surface energy of 27 endings of 9 low-index faces that aren't polar, each in its smallest cell, at chemical potentials midway between those of the film's equilibria with its two neighbouring solids. In rev-vdW-DF2's tests of this slab with Cl, CO and an adatom, a finer k-mesh than the energies' moved an energy of adsorption by up to 0.01 eV (0.9%), a wider cell (where the site was the same) by 0.01 eV (0.9%), and more held layers by 0.04 eV (2.9%), where the percentages are of those energies' mean size.", "method": "Plane-wave PAW DFT in our DFT code. rev-vdW-DF2 made the structures and vibrations, from starts that learned potentials proposed, and r²SCAN+rVV10, optB88-vdW and RPBE are single points on those structures. optB88-vdW is close kin to rev-vdW-DF2, so their agreement shows little, and RPBE has no dispersion, so it binds large fragments too weakly. A star marks what is adsorbed. Each fragment is alone in its cell on a clean face, where a film that grows is crowded and rough. Energies are electronic, with no zero-point energy unless they say so. The slab is Al60Ni30, with its lowest 50 atoms held, in a cell of 1.21 nm² by 27.5 Å, with a dipole correction. Its k-mesh is 2×2 shifted for structures and 3×3 for energies, which are extrapolated from a Gaussian smearing of 0.2 eV. Each energy had a search for lower electronic states. rev-vdW-DF2's also tested for a magnet, and the other methods have spin only where it found one. Wavenumbers are with the slab held still, so by the reduced mass the stretch of a bond to one of its atoms is too low, by up to about half where that atom is much the lighter. Reactants and products are each at their lowest found, and apart, from runs that aren't among those timed here. Free molecules and solids were relaxed in rev-vdW-DF2 too, in cells and meshes of their own, and each method has one cutoff for them and the slab. Atoms count as bonded within 1.22 times the sum of their covalent radii plus 0.1 Å, and hollows of different stacking aren't told apart.", "search": "The learned potential PET-MAD began 18 scans and 40 guesses with the bonds half made, and refined the lowest, which it also tried at 24 other places. Another learned potential climbed from 32 copies of the lowest tops. DFT tried 1 of the lowest paths, and a lower one may exist. Moves between sites and conformers are taken to be faster than the step. One calculator jumped between all these structures, which is the likely cause of any warning on its trajectory's energy.", "known_errors": ["Against 15 barriers of small molecules on Ru, Rh, Ir and NiAl, derived from measurements (three are those of functionals that match molecular beams, one of them RPBE), the mean absolute error was 0.41 eV (46% of the mean size) in rev-vdW-DF2, 0.50 (55%) in r²SCAN+rVV10, 0.35 (39%) in optB88-vdW and 0.16 (18%) in RPBE. On average rev-vdW-DF2 put the 7 from the gas 0.56 eV (77%) too low, the 5 splittings on the surface 0.29 eV (31%) too low and the 3 recombinations 0.28 eV (22%) too high. In rev-vdW-DF2, 29 differences between them of over 0.2 eV (0.87 on average) were 58% off, and 86% had the right sign. So rev-vdW-DF2 missed our pass mark (0.2 eV and 25%, with differences under 50% off and 85% right in sign). RPBE met it. Trends between faces are barely tested. No measured case had a halogen, a precursor or a large ligand, or was on Mo or a silicide.", "A random 162 steps were searched again on PET-MAD alone, about three times as hard and from another seed. In rev-vdW-DF2 its top was over 0.1 eV lower (about 14% of a typical barrier) in 24, and that much higher in 11. Only 10 of the lower ones were converged saddles that lead to the products, and those were at most 0.5 eV lower.", "As a test of the program alone, VASP made r²SCAN+rVV10 single points on the same structures for 1099 steps of smaller fragments without spin. Its barriers differed from our DFT code's by a mean 0.004 eV (0.6% of their mean size), and by at most 0.03."], "outcome": "On the lowest proposed path DFT found no saddle, and its start relaxed straight to the products. The top is no stationary point: DFT relaxed it with its reacting coordinates held where PET-MAD's path was highest, and with springs on any other bond within the adsorbate that was about to part. Its distances from the slab were held too, as a first relaxation slid away from that point or was otherwise unsound.", "top_above_the_free_molecule_eV": {"rev-vdW-DF2": -1.71, "r²SCAN+rVV10": -1.82, "optB88-vdW": -1.77, "RPBE": -1.29, "range": "0.53 eV, 32% of their mean size (0.11 eV without RPBE)", "signs": "agree"}, "rates": {"about": "By transition-state theory, at kT/h over the highest in free energy of the top and the two sides, with no tunnelling, diffusion or count of equivalent paths. Where two fragments meet, a constant is per site, and is to be multiplied by both coverages. The adsorbate's atoms vibrate harmonically on a rigid slab, with imaginary modes and those under 50 cm⁻¹ raised to that, which understates the entropy of what is loosely bound.", "°C": [200, 300, 400], "backward": {"rev-vdW-DF2_zero_point_change_to_the_top_eV": 0.0, "rev-vdW-DF2_prefactor_over_the_top_at_300_°C_per_s": "1.7e+12", "log10_rate_constant_per_s": {"rev-vdW-DF2": [-17.1, -12.0, -8.4], "r²SCAN+rVV10": [-19.6, -14.0, -10.1], "optB88-vdW": [-17.1, -11.9, -8.3], "RPBE": [-15.4, -10.6, -7.2], "range": [4.2, 3.4, 2.9], "range_without_RPBE": [2.5, 2.1, 1.8]}}}, "in_rev-vdW-DF2": {"apart": {"I*": "I to 2 Al"}, "along_the_path": {"top": {"eV_against_the_top_on_the_structures_mesh": 0.0, "parting_I1–I2_Å": 3.18, "bonded": "I to 2 Al"}, "after": {"eV_against_the_top_on_the_structures_mesh": -2.57, "parting_I1–I2_Å": 4.29, "bonded": "I to 2 Al (×2)"}}, "at_the_top": {"bonds_to_the_slab_Å": {"I2–Al(s)": [2.73, 2.85]}, "own_bonds_Å": {"I1–I2": 3.18}, "bader_charge_e": -0.99, "bader_charges_e": {"I1": -0.41, "I2": -0.58}, "work_function_eV": {"clean": 3.87, "with_it": 5.61}, "largest_move_of_a_slab_atom_Å": 0.13, "wavenumbers_cm-1": "12i 11i 15 51 69 120", "structure_Å": "I1 0.00 0.00 5.16; I2 1.59 0.69 2.49; Al(s) 1.33 2.14 0.05; Al(s) 2.08 -0.45 0.06"}}, "notes": ["I2* has no energy, as it relaxed to 2 I*.", "No barrier was sought between the gas and its adsorbed state."], "run_times": ["a search for a fragment's poses with the learned potential PET-MAD (92 atoms): 192 s on 16 vCPUs (AMD EPYC).", "a search for a step's saddles with the learned potential PET-MAD (92 atoms): 1,865 s on 16 vCPUs (Intel Xeon).", "rev-vdW-DF2 search for a saddle and its ends in our DFT code, with the learned potential PET-MAD choosing the steps (92 atoms): 921 s on 16 vCPUs (AMD EPYC).", "rev-vdW-DF2 relaxation of a slab in our DFT code (90 atoms): 31 s on 16 vCPUs (AMD EPYC).", "rev-vdW-DF2 single point on a slab in our DFT code, with a search for lower electronic states, 3 runs (90 to 92 atoms): 22 to 587 s each on 16 vCPUs (AMD EPYC, Intel Xeon).", "r²SCAN+rVV10 single point on a slab in our DFT code, with a search for lower electronic states, 2 runs (90 to 92 atoms): 204 to 209 s each on 16 vCPUs (Intel Xeon).", "optB88-vdW single point on a slab in our DFT code, with a search for lower electronic states, 2 runs (90 to 92 atoms): 71 to 123 s each on 16 vCPUs (AMD EPYC, Intel Xeon).", "RPBE single point on a slab in our DFT code, with a search for lower electronic states, 2 runs (90 to 92 atoms): 51 to 205 s each on 16 vCPUs (Intel Xeon).", "searches for saddles and their ends with a learned potential, and not DFT (92 atoms): 21 s on one shared H100.", "rev-vdW-DF2 relaxation of a held top in our DFT code, with the learned potential PET-MAD choosing the steps (92 atoms): 47 s on 16 vCPUs (AMD EPYC).", "rev-vdW-DF2 force constants of an adsorbate by finite differences in our DFT code (92 atoms): 243 s on 16 vCPUs (Intel Xeon)."]}